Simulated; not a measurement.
{"formula": "PbAlBrCl4", "space_group": "C2/m", "property": "Bader charges", "method": {"name": "r²SCAN+rVV10, with Bader's analysis of the density", "program": "our DFT code", "known_error": "In our tests on over 100 crystals, our DFT code's and VASP's mean charges of an element differed by 0.01 e in the median, and by about 0.3 e at most, in perchlorates, where our DFT code's match a calculation with all the electrons."}, "notes": ["A Bader charge is not an oxidation state: in a salt it's usually smaller, and in an alloy it also counts how the atoms share the space.", "Our own script averages the atoms' charges, and gives any maximum of the density on a bond between two like atoms of a non-metal or metalloid to those atoms.", "The values leave out spin–orbit coupling.", "The remaining notes are on the crystal's structure and ground state.", "Without spin–orbit coupling, the gap in r²SCAN+rVV10 of a halide of Tl or Pb is typically about 10% too narrow.", "With spin–orbit coupling a gap in r²SCAN+rVV10 is usually too narrow, so it needn't be nearer the real one than the gap without."], "structure": {"cell": {"a": 11.539, "b": 9.179, "c": 9.506, "beta": 112.48}, "sites": [["Pb", "4i", 0.0629, 0, 0.2388], ["Al", "4i", 0.3534, 0, 0.6521], ["Br", "4i", 0.1732, 0, 0.0208], ["Cl", "4i", 0.1601, 0, 0.6255], ["Cl", "4i", 0.3434, 0, 0.4219], ["Cl", "8j", 0.0424, 0.3181, 0.2177]], "relaxed_in": "r²SCAN+rVV10", "starting_structure": "a calculated one from the Alexandria database"}, "values": {"mean_charges_e": {"Pb": 1.28, "Al": 2.46, "Br": -0.54, "Cl": -0.8}, "mean_basin_volumes_Å3": {"Pb": 25.3, "Al": 4.6, "Br": 40.7, "Cl": 35.6}}, "ground_state": {"method": "r²SCAN+rVV10", "program": "our DFT code", "energy_above_hull_meV_per_atom": 56, "magnetic_order": "none"}, "notes_on_the_results": {"notes": ["The basins leave out 8% of the cell, where the density is under 0.001 electrons per bohr³."]}, "run_times": {"this_property": ["Our DFT code, r²SCAN+rVV10 single point with Bader charges (14 atoms, 100 k-points): 16 s on 16 vCPUs (Intel Xeon)."]}}